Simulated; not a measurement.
{"formula": "HfCuSiAs", "space_group": "P4/nmm", "property": "core-level shift in X-ray photoemission", "of": {"line": "Cu 2p", "reference": "copper, in space group 225"}, "method": {"name": "r²SCAN without spin–orbit coupling, with a core electron lifted to the Fermi level on one atom in a supercell of 64 atoms, and the valence electrons relaxed (ΔSCF). Our own script subtracts the reference crystal's result", "program": "VASP 6.6.1", "known_error": "In our tests on 43 lines of metals it missed the measured shifts by 0.3 eV on average, and Pd's and Pt's in intermetallics were about 0.6 too high."}, "notes": ["A positive shift is a higher binding energy than the reference's. The initial-state part is from the level's depth in the ground state, and the screening part is positive where the hole is screened less well than in the reference. Satellites, vibrations and surfaces are left out.", "The level's depth is from the crystal's own cell, and the screening part from two runs of the supercell with the same settings, with the hole and without. There the hole's atom is a species of its own, and the others may have softer PAW files.", "The reference was calculated at its measured structure."], "structure": {"origin_choice": 2, "cell": {"a": 3.622, "c": 9.675}, "sites": [["Hf", "2c", 0.25, 0.25, 0.2813], ["Cu", "2a", 0.75, 0.25, 0], ["Si", "2b", 0.75, 0.25, 0.5], ["As", "2c", 0.25, 0.25, 0.8211]], "relaxed_in": "r²SCAN", "starting_structure": "a calculated one from the Materials Project"}, "values": {"binding_energy_from_the_fermi_level_eV": 933.54, "binding_energy_shift_eV": 0.84, "initial_state_part_eV": 0.6, "screening_part_eV": 0.24, "counted_from": "the Fermi level", "reference_counted_from": "the Fermi level"}, "ground_state": {"method": "r²SCAN", "program": "our DFT code", "energy_above_hull_meV_per_atom": 12, "magnetic_order": "none"}, "run_times": {"this_property": ["VASP, r²SCAN ground state with its core levels, 2 runs: 18 s (1 atom, 26×26×26 k-mesh) and 78 s (8 atoms, 726 k-points) on 16 vCPUs.", "VASP, r²SCAN ΔSCF core-level binding energy from a ground state and a core-hole run, 2 runs: 3.9 min (27 atoms, 4×4×4 k-mesh) and 13 min (64 atoms, 3×3×3 k-mesh) on 16 vCPUs (AMD EPYC).", "Together these used 4.9 vCPU-hours.", "Its runs, timed or not, include those on its reference."]}}